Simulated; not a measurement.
{"formula": "ScNiAl4", "space_group": "Pmma", "property": "Bader charges", "method": {"name": "r²SCAN, with Bader's analysis of the density", "program": "our DFT code", "known_error": "In our tests on over 100 crystals, our DFT code's and VASP's mean charges of an element differed by 0.01 e in the median, and by about 0.3 e at most, in perchlorates, where our DFT code's match a calculation with all the electrons."}, "notes": ["Sites are numbered by element in the order of the structure's list, and are given only where an element's atoms differ by 0.05 e or more.", "A Bader charge is not an oxidation state: in a salt it's usually smaller, and in an alloy it also counts how the atoms share the space.", "Our own script averages the atoms' charges, and gives any maximum of the density on a bond between two like atoms of a non-metal or metalloid to those atoms.", "Electrons between the atoms, as in an electride, count as an atom's unless the density has a maximum there."], "caution": "The crystal's structure or ground state is in some doubt; see the notes after the results.", "values": {"mean_charges_e": {"Sc": 1.42, "Ni": -4.18, "Al": 0.69}, "charges_of_unlike_sites_e": {"Al1": 1.13, "Al2": 0.42, "Al3": 0.6}, "mean_basin_volumes_Å3": {"Sc": 12.5, "Ni": 29.5, "Al": 13.5}}, "structure": {"cell": {"a": 7.597, "b": 3.862, "c": 6.557}, "sites": [["Sc", "2e", 0.25, 0, 0.3776], ["Ni", "2e", 0.25, 0, 0.8034], ["Al", "2a", 0, 0, 0], ["Al", "2f", 0.25, 0.5, 0.0513], ["Al", "4j", 0.068, 0.5, 0.6857]], "relaxed_in": "r²SCAN", "starting_structure": "a calculated one from the Alexandria database"}, "ground_state": {"method": "r²SCAN", "program": "our DFT code", "energy_above_hull_meV_per_atom": 93, "magnetic_order": "none"}, "notes_on_the_results": {"notes": ["The remaining notes are on the crystal's structure and ground state.", "Another structure of this formula, one built by analogy with a form of LuNiAl₄, in space group Cmcm, lies 61 meV per atom below the crystal."]}, "run_times": {"this_property": ["Our DFT code, r²SCAN single point with Bader charges (12 atoms, 480 k-points): 26 s on 16 vCPUs (Intel Xeon)."]}}